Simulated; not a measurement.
{"formula": "LaCuGa11", "space_group": "C2/m", "property": "plasma frequency and Fermi velocity", "method": {"name": "r²SCAN", "program": "The DFT code and BoltzTraP2 26.3.1", "known_error": "In our tests on 28 metals, its plasma frequencies missed the measured ones by 13% in the median and were mostly too high, most of all in the magnets Fe and FeSn, at 1.7 and 2.6 times the measured."}, "notes": ["BoltzTraP2 interpolated the bands from 5414 irreducible k-points. The sums over the Fermi surface are at 300 K, without spin–orbit coupling. The plasma frequency is Drude's, unscreened. All electrons are taken to have one mean free path λ, which isn't calculated. Correlations that make electrons heavier are left out."], "values": {"plasma_frequency_eV": 5.82, "rms_fermi_velocity_1e5_m_per_s": 7.82, "resistivity_times_mean_free_path_1e-16_ohm_m2": 12.2, "lowest_plasma_frequency_eV": 5.2, "highest_plasma_frequency_eV": 6.16, "resistivity_times_mean_free_path_along_best_axis_1e-16_ohm_m2": 11.2, "resistivity_times_mean_free_path_along_worst_axis_1e-16_ohm_m2": 14.6}, "structure": {"cell": {"a": 5.235, "b": 12.2, "c": 7.726, "beta": 105.99}, "sites": [["La", "2a", 0, 0, 0], ["Cu", "2d", 0, 0.5, 0.5], ["Ga", "2c", 0, 0, 0.5], ["Ga", "4e", 0.25, 0.25, 0], ["Ga", "8j", 0.1207, 0.3902, 0.2368], ["Ga", "8j", 0.2085, 0.1742, 0.3671]], "relaxed_in": "r²SCAN", "starting_structure": "a calculated one from the Alexandria database"}, "ground_state": {"method": "r²SCAN", "program": "dft", "energy_above_hull_meV_per_atom": 148, "magnetic_order": "none"}, "notes_on_the_results": {"notes": ["The plasma frequency is 6.16 eV at 10° from [101], 6.05 at 13° from [10−1] and 5.20 along b, with a root mean square of 5.82. On their own k-mesh, these sums have 0.39 states per eV and atom at the Fermi level.", "The resistivity times λ is 11.2 × 10⁻¹⁶ Ω m² at 19° from [101], 11.4 at 3° from [10−1] and 14.6 along b, with a harmonic mean of 12.2."]}, "run_times": {"this_property": ["r²SCAN single point with band energies, 12 runs (13 atoms, 192 k-points): from 13 s (bands at 296 k-points) to 92 s (bands at 959 k-points) on 16 vCPUs, summing to 8.4 min.", "BoltzTraP2, band interpolation and Boltzmann transport, 4 runs (13 atoms, 7 bands): from 8 s (109 irreducible k-points) to 21 s (1,918 irreducible k-points) on 4 vCPUs (AMD EPYC), summing to 48 s.", "BoltzTraP2, band interpolation and Boltzmann transport (13 atoms, 7 bands, 5,414 irreducible k-points): 72 s on 32 vCPUs (AMD EPYC).", "Together these used 2.9 vCPU-hours."]}}